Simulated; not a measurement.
{"formula": "KF", "space_group": "Fm-3m", "property": "sound speeds, the Debye temperature, and rough estimates of the thermal conductivity", "method": {"name": "Christoffel's equation for sound, starting from the crystal as relaxed in vdW-DF2", "program": "VASP 6.6.1", "run_in": "vdW-DF2", "by_quantity": ["Debye temperature, longitudinal speed of sound, transverse speed of sound: vdW-DF2, from the elastic constants"], "in_general": "The elastic constants, from strained cells in the ground state's own method, give the speeds and the Debye temperature. Cahill's model gives the conductivity of a glass, and Slack's formula a rough one for the crystal, with no scattering calculated and the anharmonicity guessed from Poisson's ratio. In our test on 51 measured crystals, with r²SCAN's elastic constants, Slack's was typically off by a factor of 2.6, either way. The ground state's own program gives the stresses. Our own scripts fit the elastic constants to them, and apply the published formulas."}, "values": {"longitudinal_sound_speed_of_a_polycrystal_in_km/s": 4.9, "shear_sound_speed_of_a_polycrystal_in_km/s": 2.76, "Debye_mean_of_the_sound_speeds_in_km/s": 3.01, "highest_sound_speed_in_any_direction_in_km/s": 5.55, "lowest_sound_speed_in_any_direction_in_km/s": 2.31, "acoustic_impedance_of_a_polycrystal_in_MRayl": 12.1, "Debye_temperature_from_the_elastic_constants_in_K": 332, "least_lattice_thermal_conductivity_at_300_K_by_Cahill's_model_in_W/(m_K)": 0.73, "lattice_thermal_conductivity_at_300_K_by_Slack's_formula_in_W/(m_K)": 7.5}, "structure": {"cell": {"a": 5.393}, "sites": [["K", "4a", 0, 0, 0], ["F", "4b", 0.5, 0.5, 0.5]], "relaxed_in": "vdW-DF2", "starting_structure": "a measured one from the Crystallography Open Database"}, "notes_on_the_results": {"notes": ["Sound, from the elastic constants by VASP's vdW-DF2: in a polycrystal 4.90 km/s lengthwise and 2.76 in shear, from a bulk modulus of 34.3 GPa, a shear modulus of 18.7 GPa and a density of 2.46 g/cm³. Its acoustic impedance is 12.1 MRayl.", "The three waves' speeds in km/s are 5.55, 2.31 and 2.31 along a. Over all directions they range from 2.31 to 5.55.", "Debye temperature: 332 K, from a mean speed of 3.01 km/s, which is over the single crystal's directions and weights the slowest waves most.", "Cahill's model gives 0.73 W/(m K) at 300 K for the conductivity that its lattice would have as a glass, which is roughly the least that it could have.", "Slack's formula gives 7.5 W/(m K) at 300 K, for 2 atoms in the primitive cell and a Grüneisen parameter of 1.60, which is only guessed from Poisson's ratio, 0.27. No scattering of phonons was calculated."]}, "run_times": {"this_calculation": ["The learned potential PET-OMat, finite-difference Hessian to precondition DFT's relaxation, 2 runs (2 atoms): 1 s each on 4 vCPUs (AMD EPYC).", "VASP, vdW-DF2 relaxation in a fixed cell for the elastic constants, 2 runs (2 atoms, 432 k-points, 1 step): 17 to 19 s each on 16 vCPUs (AMD EPYC).", "Together these used 9.7 vCPU-minutes."]}}